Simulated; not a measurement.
{"material": "amorphous Si₇₈La₂₂ oxynitride with 47% N", "family": "silicate glasses and oxynitrides", "design": {"base": "Si", "second": "La", "second_percent": 22, "third": null, "third_percent": 0, "fourth": null, "fourth_percent": 0, "nitrogen": 47}, "nominal_atomic_percent": {"La": 8.69, "N": 28.43, "O": 32.05, "Si": 30.83}, "method": "One cell of this glass, which learned potentials quenched from the melt and DFT then relaxed. One cell's values scatter about the glass's. Springs kept the hot anions from pairing. So fast a quench leaves more disorder than a real glass has, and the composition may really crystallise or unmix. VASP then calculated the cells in r²SCAN+rVV10 at one k-point, without spin. A cell counts as relaxed if no force is over 0.15 eV/Å. A learned potential proposes how the ions follow a strain or a field, and directions in which it slides are pinned. That can leave one cell's modulus a fifth too high. The moduli are Voigt's averages, an upper bound. Neighbours are counted within 1.32 times the cation's usual distance to its three nearest anions, and their means are over the cations. The mean bond length averages each kind of bond's median. The formation energy is from the elements' crystals and molecules, whose runs had their own cutoff and k-meshes, with no correction. The electrons' responses are plain r²SCAN's. The spectrum is of independent electrons on a finer mesh, with the empty bands raised by HSE06's shift. Tauc's line is fitted where α is 30,000 to 200,000 per cm, and no gap is given where it ends well below the cells' lowest transitions. The index is at 633 nm, from ε∞ in a finite field, with that spectrum's dispersion.", "check_against_measurements": {"summary": "Against measurements on dense films and bulk glasses of oxides and oxynitrides, this method's mean error, and its root-mean-square error in a change, were: density 1% low and 5% (45 cases); Young's modulus 18% low and 21% (29 cases); index 1% high and 3% (34 cases); dielectric constant κ 3% low and 37% (76 cases); Tauc gap 13% low and 23% (31 cases, and 1 with no value). Over amorphous materials of all sorts, they were 1% high and 2% for 50 bond lengths, and 1% high and 13% for 53 coordination numbers. No formation energy or thermal conductivity was compared.", "properties": {"density": {"bar": "met", "least_change_taken_as_resolved": "12%"}, "Young's modulus": {"bar": "missed, with an error in a change of 21% (23% among films), against a bar of 11% and 64% for predicting no change", "least_change_taken_as_resolved": "26%"}, "refractive index": {"bar": "missed, with an error in a change of 4.1% among films, against a bar of 3.5% and 19% for predicting no change", "least_change_taken_as_resolved": "7%"}, "dielectric constant κ": {"bar": "missed, with an error in a change of 37% (45% among films), against a bar of 15% and 90% for predicting no change", "least_change_taken_as_resolved": "57%"}, "Tauc gap": {"bar": "missed, with an error in a change of 23%, against a bar of 9% and 39% for predicting no change", "least_change_taken_as_resolved": "26%"}, "mean bond length": {"bar": "missed, with an error in a change of 2.7% among films, against a bar of 2% and 22% for predicting no change", "least_change_taken_as_resolved": "4%"}, "mean coordination number": {"bar": "missed, with an error in a change of 13% (15% among films), against a bar of 10% and 69% for predicting no change", "least_change_taken_as_resolved": "17%"}}}, "atoms_in_the_cell": {"La": 9, "N": 29, "O": 32, "Si": 31}, "density_g_per_cm3": 3.708, "youngs_modulus_gpa": 122.349, "mean_coordination": 4.575, "mean_bond_length_angstrom": 1.968, "formation_energy_ev_per_atom": -2.215, "bulk_modulus_gpa": 101.411, "shear_modulus_gpa": 47.097, "failures": [], "structure_from_the_learned_potential": {"cubic_cell_side_angstrom": 11.099, "positions_angstrom": {"La": [[1.715, 2.254, 2.118], [2.981, 2.022, 6.125], [6.228, 3.057, 8.999], [10.302, 10.085, 5.556], [3.161, 0.124, 10.329], [6.336, 10.032, 4.994], [5.794, 7.645, 1.66], [10.666, 9.504, 10.127], [2.92, 7.619, 3.825]], "N": [[4.416, 5.79, 2.776], [7.109, 2.303, 3.145], [4.392, 6.014, 8.258], [6.876, 5.102, 4.153], [4.957, 10.315, 9.15], [6.205, 4.445, 6.85], [8.404, 0.386, 1.728], [8.119, 2.917, 5.605], [2.357, 4.506, 6.647], [8.893, 6.899, 8.025], [10.985, 1.073, 1.018], [2.583, 4.29, 1.227], [5.233, 3.338, 1.843], [6.68, 5.634, 9.154], [8.252, 4.123, 1.54], [6.873, 2.098, 0.078], [8.936, 0.475, 10.106], [0.608, 6.355, 5.291], [7.64, 9.365, 8.78], [0.044, 8.376, 7.295], [9.744, 5.078, 3.616], [0.515, 0.934, 9.469], [5.576, 7.876, 10.358], [5.034, 3.419, 4.689], [6.902, 9.274, 2.951], [10.639, 3.837, 5.904], [6.838, 10.18, 0.217], [9.88, 2.033, 3.58], [6.941, 0.903, 8.053]], "O": [[10.996, 4.683, 0.954], [2.601, 7.314, 6.678], [0.187, 5.635, 7.831], [2.002, 9.245, 10.473], [3.972, 9.702, 3.813], [9.182, 9.013, 1.255], [8.626, 4.223, 8.041], [9.795, 2.964, 10.584], [1.733, 6.641, 0.215], [10.265, 7.84, 3.493], [9.083, 5.414, 10.368], [4.954, 0.921, 3.502], [0.843, 0.747, 6.68], [10.813, 7.411, 9.778], [1.045, 6.232, 2.666], [4.825, 5.411, 0.038], [8.289, 8.977, 6.173], [6.47, 7.393, 7.047], [7.788, 6.643, 2.153], [9.87, 2.149, 7.734], [3.205, 0.277, 1.629], [0.625, 8.731, 1.405], [4.306, 1.7, 8.488], [9.724, 10.838, 7.808], [0.996, 3.6, 3.759], [10.463, 10.427, 3.054], [1.307, 8.92, 5.007], [4.353, 6.038, 5.419], [3.261, 8.255, 1.585], [2.472, 0.937, 4.03], [8.232, 0.308, 4.829], [4.721, 0.259, 6.44]], "Si": [[10.38, 1.446, 10.561], [10.601, 7.074, 8.229], [3.583, 0.044, 3.21], [5.223, 6.348, 9.821], [6.973, 2.98, 1.509], [9.296, 3.343, 6.832], [5.437, 2.461, 3.329], [10.899, 6.329, 3.779], [7.667, 0.638, 0.173], [1.338, 5.421, 1.213], [8.221, 11.035, 8.581], [10.955, 0.969, 7.92], [6.727, 3.896, 5.398], [1.115, 7.802, 6.167], [9.516, 4.303, 0.353], [5.097, 5.155, 4.18], [7.762, 9.89, 1.711], [4.207, 4.694, 1.441], [3.367, 5.853, 6.865], [5.278, 0.4, 7.973], [8.29, 1.813, 4.269], [0.735, 4.987, 6.415], [2.012, 8.19, 0.601], [10.549, 3.582, 4.168], [8.135, 5.297, 2.903], [8.36, 5.583, 8.948], [6.196, 9.367, 9.869], [7.865, 8.176, 7.504], [9.939, 0.78, 2.302], [10.411, 8.938, 2.314], [5.983, 5.9, 7.559]]}}, "structure_relaxed_by_dft": {"cubic_cell_side_angstrom": 11.082, "positions_angstrom": {"La": [[1.709, 2.238, 2.115], [2.961, 2.013, 6.12], [6.272, 3.063, 8.981], [10.287, 10.076, 5.537], [3.168, 0.111, 10.314], [6.323, 9.995, 4.995], [5.766, 7.651, 1.64], [10.633, 9.486, 10.1], [2.912, 7.594, 3.843]], "N": [[4.402, 5.787, 2.772], [7.094, 2.304, 3.145], [4.385, 6.02, 8.239], [6.869, 5.107, 4.151], [4.959, 10.311, 9.132], [6.198, 4.442, 6.846], [8.379, 0.38, 1.736], [8.104, 2.915, 5.606], [2.363, 4.5, 6.614], [8.889, 6.897, 8.011], [10.956, 1.075, 1.017], [2.572, 4.272, 1.226], [5.212, 3.326, 1.842], [6.671, 5.641, 9.138], [8.236, 4.111, 1.538], [6.863, 2.095, 0.071], [8.92, 0.468, 10.095], [0.601, 6.354, 5.287], [7.623, 9.353, 8.762], [0.058, 8.376, 7.31], [9.727, 5.071, 3.609], [0.516, 0.929, 9.462], [5.55, 7.869, 10.34], [5.017, 3.42, 4.688], [6.897, 9.236, 2.964], [10.627, 3.83, 5.893], [6.816, 10.157, 0.225], [9.864, 2.031, 3.577], [6.944, 0.906, 8.03]], "O": [[10.973, 4.672, 0.957], [2.609, 7.32, 6.64], [0.196, 5.621, 7.824], [2.006, 9.22, 10.449], [3.983, 9.664, 3.817], [9.164, 8.997, 1.246], [8.617, 4.227, 8.031], [9.773, 2.965, 10.551], [1.726, 6.62, 0.203], [10.238, 7.83, 3.487], [9.063, 5.413, 10.359], [4.967, 0.904, 3.516], [0.838, 0.754, 6.663], [10.794, 7.392, 9.782], [1.041, 6.232, 2.66], [4.812, 5.401, 0.041], [8.305, 8.964, 6.158], [6.463, 7.397, 7.022], [7.764, 6.63, 2.121], [9.856, 2.148, 7.732], [3.217, 0.255, 1.634], [0.619, 8.72, 1.394], [4.322, 1.721, 8.462], [9.719, 10.818, 7.801], [1.005, 3.595, 3.75], [10.447, 10.411, 3.044], [1.286, 8.916, 4.991], [4.363, 6.038, 5.411], [3.242, 8.231, 1.594], [2.484, 0.928, 4.03], [8.211, 0.305, 4.829], [4.728, 0.246, 6.422]], "Si": [[10.36, 1.448, 10.546], [10.599, 7.062, 8.225], [3.598, 0.03, 3.217], [5.205, 6.339, 9.803], [6.956, 2.968, 1.51], [9.286, 3.341, 6.825], [5.425, 2.455, 3.334], [10.875, 6.322, 3.781], [7.646, 0.631, 0.179], [1.329, 5.408, 1.212], [8.212, 11.014, 8.568], [10.939, 0.968, 7.914], [6.72, 3.9, 5.397], [1.107, 7.804, 6.165], [9.495, 4.295, 0.357], [5.097, 5.15, 4.164], [7.745, 9.866, 1.719], [4.196, 4.687, 1.444], [3.364, 5.853, 6.849], [5.285, 0.409, 7.954], [8.275, 1.811, 4.269], [0.739, 4.979, 6.401], [1.999, 8.17, 0.6], [10.534, 3.575, 4.157], [8.118, 5.296, 2.896], [8.351, 5.59, 8.937], [6.185, 9.352, 9.854], [7.866, 8.168, 7.491], [9.917, 0.785, 2.301], [10.392, 8.924, 2.305], [5.974, 5.905, 7.537]]}}, "run_times": ["melt and quench on the learned potential PET-MAD-S 1.6 (with VASP's single points, to correct its pressure), 6 runs (99 to 104 atoms): 3,085 to 7,212 s each on 4 vCPUs (AMD EPYC, Intel Xeon).", "r²SCAN+rVV10 relaxation in VASP, 6 runs (99 to 104 atoms): 270 to 687 s each on 16 vCPUs (AMD EPYC, Intel Xeon).", "r²SCAN response to a field in VASP, 4 runs (99 to 104 atoms): 1,511 to 1,944 s each on 16 vCPUs (AMD EPYC, Intel Xeon).", "r²SCAN+rVV10 force constants in VASP, 4 runs (99 to 104 atoms): 556 to 1,379 s each on 16 vCPUs (AMD EPYC, Intel Xeon).", "r²SCAN+rVV10 elastic constants in VASP, 6 runs (99 to 104 atoms): 833 to 2,032 s each on 16 vCPUs (AMD EPYC, Intel Xeon).", "HSE06 levels in VASP, 4 runs (99 to 104 atoms): 123 to 256 s each on 16 vCPUs (Intel Xeon).", "r²SCAN optical spectrum in VASP, 4 runs (99 to 104 atoms): 689 to 1,900 s each on 16 vCPUs (AMD EPYC, Intel Xeon)."]}